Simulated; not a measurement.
{"material": "amorphous GeO₂ on SiGe", "family": "amorphous insulators on silicon, germanium and other cubic channels", "design": {"channel": "SiGe", "host": "Ge", "guest": null, "share": 0.4, "nitrogen": 0}, "what": "band alignment of amorphous GeO₂ and SiGe(001), as the mean of 10 stacks", "method": "A stack is periodic, with two abrupt interfaces on SiGe(001), and has no native oxide, interlayer, hydrogen or fixed charge. The insulator has just enough extra anions to take the electrons of the faces' cut bonds. The channel is an unstrained, ordered cell of eight atoms, and not a random alloy. The insulator was melted and quenched between the faces by the learned potential PET-MAD, with every mass set to 25 u, under restraints that keep the channel whole, its back bonds free of anions, the anions apart and the film unpolarised. Then r²SCAN relaxed it for up to about eight steps at one k-point, with the channel's inner planes held, and lined up the two sides by the potentials at their atoms. The insulator's edges are medians over 6 cells of the glass alone, which PET-MAD quenched and r²SCAN relaxed. They are from PBE0 with 1/ε∞ of exact exchange, in one snapshot of PET-MAD's zero-point and 300 K vibrations. The channel's edges are HSE06's at r²SCAN's lattice, with the valence edge raised as spin–orbit coupling raises r²SCAN's. The code is our DFT code, but for the channel's lattice and spin–orbit shift and the glass's ε∞, which are VASP's. The optical permittivity is from r²SCAN in VASP.", "check_against_measurements": {"summary": "This method failed its check, against internal photoemission from one group on 12 channels and photoemission from seven groups on silicon. Between channels, a change in the insulator's conduction edge over the channel's valence edge was 0.68 eV off (root mean square), where 0.5 was allowed and predicting no change gives 0.70. A change of insulator was 0.69 eV off for electrons, against 0.64, and 0.87 for holes, against 0.92. Without silica, both were about twice as far off as predicting no change. Against internal photoemission, the conduction edges of insulators other than silica lay 0.5 eV too low on silicon, on average, and 0.5 eV too high on germanium. Barriers for holes were 0.7 eV too high on average, and Al₂O₃'s and HfO₂'s on silicon 0.9 to 2.3 eV too high. Nine of the alloy channels weren't compared, SiGe among them. The channel's gap, which the barrier for electrons subtracts, is unchecked, as are the density, the permittivity and the bonds.", "properties": {}}, "caveats": ["The potential feels no long-range field, and it sets where the ions near the interface end up, and so the interface's dipole. Melting eight pairs again in r²SCAN moved their mean barriers by up to 0.7 eV, and the standard errors leave that out.", "A stack has a gap if r²SCAN gives it over 0.3 eV at its one k-point. The others are averaged in, and the mean is unsound if they are the majority.", "By our own rule, a cell is partly crystallised if its cations' strongest Bragg peak is over half a perfect crystal's. Glassy ones have 0.15 to 0.4 of it, and some lie between.", "The hybrid's gaps of these glasses can miss those of real films by about 2 eV either way. Silica's is 9.9 eV against a measured 8.9 (Afanas'ev and Stesmans, 2000)."], "percent_of_stacks_with_a_gap": 40.0, "channel_gap_ev": 0.881, "values": {"electron_barrier_ev": null, "hole_barrier_ev": null, "insulator_gap_ev": 6.645, "density_g_cm3": 3.559, "optical_permittivity": 2.553}, "standard_errors_of_sampling": {"electron_barrier_ev": 0.178, "hole_barrier_ev": 0.203, "insulator_gap_ev": 0.203, "density_g_cm3": 0.016, "optical_permittivity": 0.013}, "standard_deviation_between_stacks_ev": 0.498, "with_the_glass_edges_from": {"r2scan": {"electron_barrier_ev": null, "hole_barrier_ev": null}, "hse06": {"electron_barrier_ev": null, "hole_barrier_ev": null}, "dielectric_dependent_pbe0_at_rest": {"electron_barrier_ev": null, "hole_barrier_ev": null}}, "partly_crystallised_but_counted_with_the_rest": {"stacks": "0 of 10", "cells_of_the_glass": "0 of 6"}, "definitions": "The barrier for holes is the channel's valence edge less the insulator's, and that for electrons is the insulator's conduction edge less the channel's. By our own rule, the glass's valence edge passes over one filled level for every 20 anions, which in oxides usually puts it 0.2 to 0.7 eV under the highest, and with nitrogen can put it further. Its conduction edge passes over up to as many empty levels that are spread over fewer than ten atoms.", "notes_on_the_results": {"why_null": "Most of this design's stacks have no gap, so charge can cross their interfaces and pin the line-up. The mean barriers are left null, as are those of each stack with no gap."}, "run_times": ["r²SCAN and HSE06 on the channel's crystal in our DFT code (8 atoms): 40 s on 16 vCPUs (AMD EPYC).", "melt, quench and vibrations of the glass with PET-MAD, 6 runs (114 atoms): 2,234 to 2,953 s each on 4 vCPUs (AMD EPYC).", "r²SCAN relaxation of the glass in our DFT code, 6 runs (114 atoms): 148 to 634 s each on 16 vCPUs (AMD EPYC, Intel Xeon).", "levels of the glass in our DFT code, once with HSE06 and twice with dielectric-dependent PBE0, 6 runs (114 atoms): 408 to 4,064 s each on 16 vCPUs (AMD EPYC, Intel Xeon).", "melt and quench of the insulator on the channel with PET-MAD, 10 runs (236 atoms): 1,265 to 1,844 s each on 16 vCPUs (AMD EPYC).", "r²SCAN relaxation of the stack in our DFT code, 10 runs (236 atoms): 173 to 905 s each on 16 vCPUs (AMD EPYC, Intel Xeon)."]}